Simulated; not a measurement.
{"formula": "C9H6N2O", "space_group": "P-1", "property": "orbital make-up of the electronic states", "method": {"name": "r²SCAN+rVV10, with Löwdin's projections of the states", "program": "our DFT code", "known_error": "In our tests on 61 crystals, our DFT code and VASP agreed within 0.05 eV on a centre and 1 point on a share nine times in ten, but another choice of orbitals often changes a share by 10 to 60% of itself, and typically moves a centre by 0.1 eV, or by 0.3 for an early metal's d and 0.7 for a metal's p."}, "notes": ["Our DFT code projects the states on free atoms' orbitals, made orthogonal by Löwdin's method, and our own script averages over energy, so counts and shares are approximate.", "A shell's centre is the mean energy of the middle 80% of its filled states, over all its element's atoms, and its marks are the means around their 10% and 90% points. Its count includes its share of the bonds, so a formally empty shell has one too.", "What a shell has below the lowest energy that is counted, as in the 2s bands of N, O and F, is left out, so its count can be short.", "Energies are from the valence-band top, and states are counted down to −12 eV. A shell may have gaps between its marks, so its centre is a mean and needn't be a level. Weight in a distant band can pull a mark far out, and the centre too.", "The shares of the highest filled and the lowest empty state are means over any states that are degenerate with them. Those within 0.3 eV can differ, since a flatter band nearby can outweigh that state.", "The rest of the states lies in shells that aren't named, such as most elements' outer s, or in no orbital, as between the atoms.", "The remaining notes are on the crystal's structure and ground state.", "In a crystal of molecules, the gap in r²SCAN+rVV10 was typically 35 to 45% narrower than by G₀W₀ in our tests."], "values": {"filled_shells": {"C 2p": {"electrons_per_atom": 2.7, "centre_eV": -4.88, "lower_mark_eV": -9.5, "upper_mark_eV": -1.2}, "H 1s": {"electrons_per_atom": 0.7, "centre_eV": -5.59, "lower_mark_eV": -9.2, "upper_mark_eV": -2.7}, "O 2p": {"electrons_per_atom": 4.3, "centre_eV": -4.91, "lower_mark_eV": -9.1, "upper_mark_eV": -1.4}, "N 2p": {"electrons_per_atom": 3.5, "centre_eV": -3.19, "lower_mark_eV": -4.3, "upper_mark_eV": -2.1}}, "shares_within_0.3_eV_of_the_valence_band_top_percent": {"C 2p": 72, "O 2p": 19, "N 2p": 7, "H 1s": 1, "the rest": 1}, "shares_within_0.3_eV_of_the_conduction_band_bottom_percent": {"C 2p": 77, "N 2p": 17, "O 2p": 1, "H 1s": 1, "the rest": 4}, "shares_of_the_highest_filled_state_percent": {"C 2p": 78, "O 2p": 17, "N 2p": 3, "H 1s": 1, "the rest": 1}, "shares_of_the_lowest_empty_state_percent": {"C 2p": 74, "N 2p": 20, "H 1s": 1, "O 2p": 1, "the rest": 4}}, "structure": {"cell": {"a": 7.192, "b": 7.585, "c": 15.279, "alpha": 86.2, "beta": 86.23, "gamma": 66.61}, "sites": [["C", "2i", 0.0398, 0.1724, 0.2281], ["C", "2i", 0.1656, 0.792, 0.7965], ["C", "2i", 0.1554, 0.3287, 0.6824], ["C", "2i", 0.1725, 0.2949, 0.1022], ["C", "2i", 0.1846, 0.808, 0.5517], ["C", "2i", 0.1918, 0.1435, 0.0509], ["C", "2i", 0.2024, 0.5998, 0.1182], ["C", "2i", 0.2262, 0.4446, 0.0658], ["C", "2i", 0.2261, 0.4737, 0.548], ["C", "2i", 0.2326, 0.6405, 0.5042], ["C", "2i", 0.2695, 0.1397, 0.9648], ["C", "2i", 0.2763, 0.3077, 0.5021], ["C", "2i", 0.2878, 0.6394, 0.4146], ["C", "2i", 0.3019, 0.4392, 0.979], ["C", "2i", 0.3252, 0.2859, 0.9288], ["C", "2i", 0.3313, 0.3095, 0.4131], ["C", "2i", 0.3377, 0.4737, 0.369], ["C", "2i", 0.3568, 0.186, 0.702], ["H", "2i", 0.0379, 0.1882, 0.2984], ["H", "2i", 0.071, 0.3826, 0.7436], ["H", "2i", 0.0742, 0.2614, 0.6479], ["H", "2i", 0.1429, 0.0263, 0.2131], ["H", "2i", 0.1519, 0.0266, 0.0775], ["H", "2i", 0.2712, 0.178, 0.5342], ["H", "2i", 0.2887, 0.019, 0.9256], ["H", "2i", 0.2901, 0.7696, 0.3818], ["H", "2i", 0.342, 0.5556, 0.952], ["H", "2i", 0.3711, 0.1797, 0.3774], ["H", "2i", 0.3901, 0.279, 0.8625], ["H", "2i", 0.3811, 0.4719, 0.2997], ["O", "2i", 0.1049, 0.3138, 0.1875], ["O", "2i", 0.1673, 0.4916, 0.6344], ["N", "2i", 0.1461, 0.9446, 0.5909], ["N", "2i", 0.1806, 0.7272, 0.1613], ["N", "2i", 0.3283, 0.7589, 0.8167], ["N", "2i", 0.4825, 0.9228, 0.282]], "relaxed_in": "r²SCAN+rVV10", "starting_structure": "a measured one from the Crystallography Open Database"}, "ground_state": {"method": "r²SCAN+rVV10", "program": "our DFT code", "energy_above_hull_meV_per_atom": 340, "magnetic_order": "none"}, "notes_on_the_results": {"notes": ["The remaining notes are on the crystal's structure and ground state.", "Its volume ends 9% smaller than in the measured structure from which it began. The calculation leaves out thermal and zero-point expansion."]}, "run_times": {"this_property": ["Our DFT code, r²SCAN+rVV10 single point with density of states (72 atoms, 48 k-points, 288-point k-mesh for the density of states): 3.7 min on 16 vCPUs (AMD EPYC)."]}}